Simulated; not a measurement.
{"material": "amorphous Ga₀.₆Al₀.₄O₁.₅ on 4H-SiC", "family": "amorphous insulators on GaN and silicon carbide", "design": {"channel": "4H-SiC", "host": "Ga", "guest": "Al", "share": 0.4, "nitrogen": 0}, "what": "one periodic stack of amorphous Ga₀.₆Al₀.₄O₁.₅ and 4H-SiC(0001), with two interfaces", "formula": "Al18Ga28C120H24O81Si120", "method": "Quenched from the melt with the learned potential PET-MAD, and partly relaxed in r²SCAN with the channel's inner planes held. The barriers use this stack's line-up, HSE06 edges for the channel, and dielectric-dependent PBE0 edges for the vibrating glass. The channel is two mirrored halves, whose backs are capped with hydrogen and face each other across a gap.", "check_against_measurements": {"summary": "Barriers for holes were compared with 18 photoemission values from three groups, mostly of simple oxides on GaN. A change of insulator within one group's values was 0.63 eV off, against 1.03 eV for predicting no change, but among the metal oxides alone it was hardly better than predicting no change. Barriers for electrons failed the same check (1.6 eV off, no better than no change), and oxynitrides, the interface's own dipole and the other properties are unchecked.", "properties": {"barrier for holes": {"bar": "missed, with an error in a change of 0.63 eV, where 0.5 was allowed and predicting no change gives 1.03", "least_change_taken_as_resolved": "0.65 eV"}}, "failed": {"barrier for electrons": "an error in a change of 1.63 eV, against a bar of 0.50 and 1.60 for predicting no change"}}, "known_limit": "Against 12 measured cases on GaN and SiC, ten of this method's conduction edges were within about 0.8 eV, as often high as low. MgO's was about 3 eV too low, and that of an oxide of Al and Ti 1.5 eV too high. So a change in the barrier for electrons between insulators was no better than predicting none.", "caveats": ["By our own rule, a cell is partly crystallised if its cations' strongest Bragg peak is over half a perfect crystal's. Glassy ones have 0.15 to 0.4 of it, and some lie between.", "The hybrid's gaps of these glasses can miss those of real films by about 2 eV either way. Silica's is 9.9 eV against a measured 8.9 (Afanas'ev and Stesmans, 2000), and MgO's barriers on GaN are 2.3 eV for holes and 0.1 for electrons, against a measured 1.2 and 2.8 (Supardan and colleagues, 2019)."], "quench_ps": 13.8, "partly_crystallised": false, "strongest_bragg_peak_of_the_cations": 0.196, "barriers_ev": {"electrons": -0.76, "holes": 3.006}, "r2scan_gap_at_one_k_point_ev": 1.798, "largest_force_left_ev_angstrom": 0.049, "structure_from_learned_potential": {"lattice_angstrom": [[9.228, 5.328, 0.0], [-9.228, 5.328, 0.0], [0.0, 0.0, 44.986]], "sites_fractional": [["Si", 0.0016, 0.503, 0.6094], ["Si", 0.1655, 0.8346, 0.6083], ["Si", 0.0006, 0.999, 0.6101], ["Si", 0.164, 0.3322, 0.6107], ["Si", 0.3334, 0.6689, 0.6096], ["Si", 0.3325, 0.1675, 0.6079], ["Si", 0.4968, 0.4987, 0.6088], ["Si", 0.6645, 0.8319, 0.61], ["Si", 0.501, 0.0024, 0.6084], ["Si", 0.6609, 0.3322, 0.609], ["Si", 0.8271, 0.6653, 0.6096], ["Si", 0.8313, 0.1754, 0.6116], ["C", 0.1668, 0.6682, 0.5952], ["C", 0.3329, 0.0004, 0.595], ["C", 0.1653, 0.1671, 0.5954], ["C", 0.3302, 0.5006, 0.596], ["C", 0.4997, 0.8347, 0.5956], ["C", 0.4974, 0.334, 0.5941], ["C", 0.6629, 0.6668, 0.5947], ["C", 0.8325, 0.0035, 0.5978], ["C", 0.665, 0.1677, 0.5948], ["C", 0.8322, 0.4993, 0.5962], ["C", 0.9977, 0.8317, 0.5954], ["C", 0.9995, 0.3354, 0.596], ["Si", 0.1665, 0.6666, 0.5532], ["Si", 0.3333, 0.0001, 0.553], ["Si", 0.1663, 0.167, 0.5535], ["Si", 0.3325, 0.5, 0.5537], ["Si", 0.5001, 0.8334, 0.5534], ["Si", 0.4996, 0.3336, 0.5528], ["Si", 0.666, 0.6668, 0.5532], ["Si", 0.8331, 0.0009, 0.5544], ["Si", 0.6667, 0.1668, 0.5532], ["Si", 0.8332, 0.4998, 0.5537], ["Si", 0.9994, 0.833, 0.5534], ["Si", 0.9997, 0.3334, 0.5538], ["C", 0.1667, 0.5, 0.5393], ["C", 0.3333, 0.8333, 0.5393], ["C", 0.1667, 1.0, 0.5393], ["C", 0.3333, 0.3333, 0.5393], ["C", 0.5, 0.6667, 0.5393], ["C", 0.5, 0.1667, 0.5393], ["C", 0.6667, 0.5, 0.5393], ["C", 0.8333, 0.8333, 0.5393], ["C", 0.6667, 1.0, 0.5393], ["C", 0.8333, 0.3333, 0.5393], ["C", 0.0, 0.6667, 0.5393], ["C", 0.0, 0.1667, 0.5393], ["Si", 0.1667, 0.5, 0.4972], ["Si", 0.3333, 0.8333, 0.4972], ["Si", 0.1667, 1.0, 0.4972], ["Si", 0.3333, 0.3333, 0.4972], ["Si", 0.5, 0.6667, 0.4972], ["Si", 0.5, 0.1667, 0.4972], ["Si", 0.6667, 0.5, 0.4972], ["Si", 0.8333, 0.8333, 0.4972], ["Si", 0.6667, 1.0, 0.4972], ["Si", 0.8333, 0.3333, 0.4972], ["Si", 0.0, 0.6667, 0.4972], ["Si", 0.0, 0.1667, 0.4972], ["C", 0.1667, 0.6667, 0.4832], ["C", 0.3333, 0.0, 0.4832], ["C", 0.1667, 0.1667, 0.4832], ["C", 0.3333, 0.5, 0.4832], ["C", 0.5, 0.8333, 0.4832], ["C", 0.5, 0.3333, 0.4832], ["C", 0.6667, 0.6667, 0.4832], ["C", 0.8333, 0.0, 0.4832], ["C", 0.6667, 0.1667, 0.4832], ["C", 0.8333, 0.5, 0.4832], ["C", 0.0, 0.8333, 0.4832], ["C", 0.0, 0.3333, 0.4832], ["Si", 0.1667, 0.6667, 0.4413], ["Si", 0.3333, 0.0, 0.4413], ["Si", 0.1667, 0.1667, 0.4413], ["Si", 0.3333, 0.5, 0.4413], ["Si", 0.5, 0.8333, 0.4413], ["Si", 0.5, 0.3333, 0.4413], ["Si", 0.6667, 0.6667, 0.4413], ["Si", 0.8333, 0.0, 0.4413], ["Si", 0.6667, 0.1667, 0.4413], ["Si", 0.8333, 0.5, 0.4413], ["Si", 0.0, 0.8333, 0.4413], ["Si", 0.0, 0.3333, 0.4413], ["C", 1.0, 0.5, 0.4274], ["C", 0.1667, 0.8333, 0.4274], ["C", 0.0, 0.0, 0.4274], ["C", 0.1667, 0.3333, 0.4274], ["C", 0.3333, 0.6667, 0.4274], ["C", 0.3333, 0.1667, 0.4274], ["C", 0.5, 0.5, 0.4274], ["C", 0.6667, 0.8333, 0.4274], ["C", 0.5, 1.0, 0.4274], ["C", 0.6667, 0.3333, 0.4274], ["C", 0.8333, 0.6667, 0.4274], ["C", 0.8333, 0.1667, 0.4274], ["Si", 1.0, 0.5, 0.3853], ["Si", 0.1667, 0.8333, 0.3853], ["Si", 0.0, 0.0, 0.3853], ["Si", 0.1667, 0.3333, 0.3853], ["Si", 0.3333, 0.6667, 0.3853], ["Si", 0.3333, 0.1667, 0.3853], ["Si", 0.5, 0.5, 0.3853], ["Si", 0.6667, 0.8333, 0.3853], ["Si", 0.5, 1.0, 0.3853], ["Si", 0.6667, 0.3333, 0.3853], ["Si", 0.8333, 0.6667, 0.3853], ["Si", 0.8333, 0.1667, 0.3853], ["C", 0.1667, 0.6667, 0.3713], ["C", 0.3333, 0.0, 0.3713], ["C", 0.1667, 0.1667, 0.3713], ["C", 0.3333, 0.5, 0.3713], ["C", 0.5, 0.8333, 0.3713], ["C", 0.5, 0.3333, 0.3713], ["C", 0.6667, 0.6667, 0.3713], ["C", 0.8333, 0.0, 0.3713], ["C", 0.6667, 0.1667, 0.3713], ["C", 0.8333, 0.5, 0.3713], ["C", 0.0, 0.8333, 0.3713], ["C", 0.0, 0.3333, 0.3713], ["H", 0.1667, 0.6667, 0.3475], ["H", 0.3333, 0.0, 0.3475], ["H", 0.1667, 0.1667, 0.3475], ["H", 0.3333, 0.5, 0.3475], ["H", 0.5, 0.8333, 0.3475], ["H", 0.5, 0.3333, 0.3475], ["H", 0.6667, 0.6667, 0.3475], ["H", 0.8333, 0.0, 0.3475], ["H", 0.6667, 0.1667, 0.3475], ["H", 0.8333, 0.5, 0.3475], ["H", 0.0, 0.8333, 0.3475], ["H", 0.0, 0.3333, 0.3475], ["Si", 0.004, 0.5059, 0.999], ["Si", 0.1723, 0.8367, 0.0], ["Si", 0.0009, 0.9991, 0.9998], ["Si", 0.1682, 0.3347, 0.9998], ["Si", 0.3345, 0.6681, 0.0007], ["Si", 0.3379, 0.1679, 0.9991], ["Si", 0.5034, 0.5063, 0.9985], ["Si", 0.6717, 0.8357, 0.0001], ["Si", 0.5033, 0.0026, 0.001], ["Si", 0.6668, 0.335, 0.9986], ["Si", 0.8348, 0.669, 0.9978], ["Si", 0.8327, 0.1659, 0.9984], ["C", 0.17, 0.67, 0.0144], ["C", 0.3368, 0.0027, 0.0145], ["C", 0.1691, 0.1661, 0.013], ["C", 0.3361, 0.5024, 0.0137], ["C", 0.5036, 0.8352, 0.014], ["C", 0.5012, 0.3371, 0.0127], ["C", 0.6702, 0.669, 0.0136], ["C", 0.8365, 0.0018, 0.014], ["C", 0.6682, 0.1702, 0.0136], ["C", 0.8333, 0.5019, 0.0124], ["C", 0.002, 0.8324, 0.0131], ["C", 0.9999, 0.3349, 0.0128], ["Si", 0.1671, 0.6672, 0.056], ["Si", 0.3339, 0.0006, 0.0561], ["Si", 0.1671, 0.1663, 0.0555], ["Si", 0.3341, 0.5005, 0.0557], ["Si", 0.5008, 0.8336, 0.056], ["Si", 0.5001, 0.3341, 0.0553], ["Si", 0.6675, 0.667, 0.0556], ["Si", 0.834, 0.0004, 0.0558], ["Si", 0.6671, 0.1677, 0.0557], ["Si", 0.833, 0.5003, 0.0551], ["Si", 0.9999, 0.8326, 0.0555], ["Si", 0.9996, 0.3334, 0.0552], ["C", 0.1667, 0.5, 0.0698], ["C", 0.3333, 0.8333, 0.0698], ["C", 0.1667, 1.0, 0.0698], ["C", 0.3333, 0.3333, 0.0698], ["C", 0.5, 0.6667, 0.0698], ["C", 0.5, 0.1667, 0.0698], ["C", 0.6667, 0.5, 0.0698], ["C", 0.8333, 0.8333, 0.0698], ["C", 0.6667, 1.0, 0.0698], ["C", 0.8333, 0.3333, 0.0698], ["C", 0.0, 0.6667, 0.0698], ["C", 0.0, 0.1667, 0.0698], ["Si", 0.1667, 0.5, 0.1119], ["Si", 0.3333, 0.8333, 0.1119], ["Si", 0.1667, 1.0, 0.1119], ["Si", 0.3333, 0.3333, 0.1119], ["Si", 0.5, 0.6667, 0.1119], ["Si", 0.5, 0.1667, 0.1119], ["Si", 0.6667, 0.5, 0.1119], ["Si", 0.8333, 0.8333, 0.1119], ["Si", 0.6667, 1.0, 0.1119], ["Si", 0.8333, 0.3333, 0.1119], ["Si", 0.0, 0.6667, 0.1119], ["Si", 0.0, 0.1667, 0.1119], ["C", 0.1667, 0.6667, 0.126], ["C", 0.3333, 0.0, 0.126], ["C", 0.1667, 0.1667, 0.126], ["C", 0.3333, 0.5, 0.126], ["C", 0.5, 0.8333, 0.126], ["C", 0.5, 0.3333, 0.126], ["C", 0.6667, 0.6667, 0.126], ["C", 0.8333, 0.0, 0.126], ["C", 0.6667, 0.1667, 0.126], ["C", 0.8333, 0.5, 0.126], ["C", 0.0, 0.8333, 0.126], ["C", 0.0, 0.3333, 0.126], ["Si", 0.1667, 0.6667, 0.1679], ["Si", 0.3333, 0.0, 0.1679], ["Si", 0.1667, 0.1667, 0.1679], ["Si", 0.3333, 0.5, 0.1679], ["Si", 0.5, 0.8333, 0.1679], ["Si", 0.5, 0.3333, 0.1679], ["Si", 0.6667, 0.6667, 0.1679], ["Si", 0.8333, 0.0, 0.1679], ["Si", 0.6667, 0.1667, 0.1679], ["Si", 0.8333, 0.5, 0.1679], ["Si", 0.0, 0.8333, 0.1679], ["Si", 0.0, 0.3333, 0.1679], ["C", 1.0, 0.5, 0.1818], ["C", 0.1667, 0.8333, 0.1818], ["C", 0.0, 0.0, 0.1818], ["C", 0.1667, 0.3333, 0.1818], ["C", 0.3333, 0.6667, 0.1818], ["C", 0.3333, 0.1667, 0.1818], ["C", 0.5, 0.5, 0.1818], ["C", 0.6667, 0.8333, 0.1818], ["C", 0.5, 1.0, 0.1818], ["C", 0.6667, 0.3333, 0.1818], ["C", 0.8333, 0.6667, 0.1818], ["C", 0.8333, 0.1667, 0.1818], ["Si", 1.0, 0.5, 0.2239], ["Si", 0.1667, 0.8333, 0.2239], ["Si", 0.0, 0.0, 0.2239], ["Si", 0.1667, 0.3333, 0.2239], ["Si", 0.3333, 0.6667, 0.2239], ["Si", 0.3333, 0.1667, 0.2239], ["Si", 0.5, 0.5, 0.2239], ["Si", 0.6667, 0.8333, 0.2239], ["Si", 0.5, 1.0, 0.2239], ["Si", 0.6667, 0.3333, 0.2239], ["Si", 0.8333, 0.6667, 0.2239], ["Si", 0.8333, 0.1667, 0.2239], ["C", 0.1667, 0.6667, 0.2379], ["C", 0.3333, 0.0, 0.2379], ["C", 0.1667, 0.1667, 0.2379], ["C", 0.3333, 0.5, 0.2379], ["C", 0.5, 0.8333, 0.2379], ["C", 0.5, 0.3333, 0.2379], ["C", 0.6667, 0.6667, 0.2379], ["C", 0.8333, 0.0, 0.2379], ["C", 0.6667, 0.1667, 0.2379], ["C", 0.8333, 0.5, 0.2379], ["C", 0.0, 0.8333, 0.2379], ["C", 0.0, 0.3333, 0.2379], ["H", 0.1667, 0.6667, 0.2617], ["H", 0.3333, 0.0, 0.2617], ["H", 0.1667, 0.1667, 0.2617], ["H", 0.3333, 0.5, 0.2617], ["H", 0.5, 0.8333, 0.2617], ["H", 0.5, 0.3333, 0.2617], ["H", 0.6667, 0.6667, 0.2617], ["H", 0.8333, 0.0, 0.2617], ["H", 0.6667, 0.1667, 0.2617], ["H", 0.8333, 0.5, 0.2617], ["H", 0.0, 0.8333, 0.2617], ["H", 0.0, 0.3333, 0.2617], ["Ga", 0.0043, 0.935, 0.6829], ["O", 0.1874, 0.9762, 0.6983], ["Ga", 0.8389, 0.8577, 0.8283], ["O", 0.1704, 0.3979, 0.7548], ["Ga", 0.535, 0.4502, 0.771], ["O", 0.4733, 0.9909, 0.8044], ["O", 0.6772, 0.8598, 0.8083], ["O", 0.3574, 0.4844, 0.9112], ["O", 0.8523, 0.4839, 0.9129], ["O", 0.5293, 0.3338, 0.9134], ["O", 0.1952, 0.1831, 0.9137], ["O", 0.6467, 0.8139, 0.6466], ["Al", 0.5691, 0.9078, 0.8338], ["O", 0.499, 0.8307, 0.923], ["O", 0.0499, 0.368, 0.7029], ["Ga", 0.8375, 0.2974, 0.908], ["Ga", 0.5549, 0.7351, 0.7365], ["Al", 0.8547, 0.8471, 0.9357], ["O", 0.497, 0.1825, 0.6895], ["Al", 0.6691, 0.9946, 0.9403], ["O", 0.1613, 0.1179, 0.7564], ["O", 0.0518, 0.8114, 0.7468], ["O", 0.8717, 0.099, 0.7542], ["O", 0.2017, 0.9343, 0.8608], ["O", 0.9843, 0.0903, 0.698], ["Al", 0.3438, 0.8374, 0.9425], ["O", 0.026, 0.5265, 0.6466], ["Al", 0.6513, 0.6819, 0.8757], ["O", 0.7445, 0.7848, 0.7487], ["O", 0.6517, 0.3323, 0.9616], ["O", 0.9328, 0.9222, 0.7924], ["O", 0.2649, 0.0653, 0.8082], ["Ga", 0.6952, 0.5017, 0.934], ["Al", 0.1067, 0.5055, 0.734], ["O", 0.1948, 0.8527, 0.9635], ["O", 0.2582, 0.6096, 0.806], ["Ga", 0.2954, 0.8699, 0.8861], ["O", 0.336, 0.8419, 0.6897], ["O", 0.8093, 0.1428, 0.9632], ["O", 0.603, 0.477, 0.6915], ["Ga", 0.6703, 0.6554, 0.6716], ["O", 0.4938, 0.4855, 0.6449], ["O", 0.3972, 0.87, 0.8518], ["O", 0.3423, 0.1659, 0.6446], ["Al", 0.7696, 0.9244, 0.7737], ["O", 0.5284, 0.4986, 0.8644], ["O", 0.9938, 0.5059, 0.7663], ["Ga", 0.3039, 0.4969, 0.7857], ["O", 0.4901, 0.3075, 0.7434], ["O", 0.6489, 0.8451, 0.8644], ["O", 0.8206, 0.2076, 0.6471], ["Ga", 0.8139, 0.0216, 0.8793], ["O", 0.1762, 0.3366, 0.9647], ["Al", 0.1551, 0.6557, 0.7836], ["O", 0.2015, 0.7179, 0.9134], ["O", 0.8279, 0.6752, 0.9602], ["Ga", 0.8223, 0.0801, 0.7143], ["O", 0.3332, 0.6857, 0.6465], ["Ga", 0.5185, 0.8471, 0.673], ["Ga", 0.8602, 0.712, 0.7352], ["Al", 0.4014, 0.3598, 0.8919], ["O", 0.6584, 0.1451, 0.9177], ["O", 0.3848, 0.3886, 0.8005], ["O", 0.7725, 0.5139, 0.744], ["O", 0.038, 0.2424, 0.8091], ["Ga", 0.1714, 0.3412, 0.9256], ["O", 0.5171, 0.5267, 0.9619], ["Ga", 0.6306, 0.1992, 0.8152], ["O", 0.698, 0.6781, 0.9133], ["O", 0.3574, 0.0029, 0.9183], ["O", 0.6367, 0.3149, 0.6448], ["O", 0.5068, 0.0078, 0.6462], ["Al", 0.8075, 0.4288, 0.779], ["O", 0.0157, 0.9976, 0.6455], ["Al", 0.5133, 0.1771, 0.9355], ["Ga", 0.0603, 0.2104, 0.77], ["Ga", 0.2199, 0.8321, 0.7254], ["O", 0.3466, 0.155, 0.9622], ["O", 0.3056, 0.276, 0.6956], ["O", 0.0267, 0.9005, 0.9125], ["Ga", 0.1215, 0.0408, 0.8798], ["O", 0.5413, 0.7142, 0.6966], ["O", 0.1566, 0.331, 0.6464], ["Al", 0.4681, 0.3295, 0.6685], ["O", 0.5981, 0.9151, 0.7531], ["Al", 0.9531, 0.4332, 0.681], ["O", 0.4692, 0.5769, 0.7604], ["O", 0.8499, 0.7679, 0.6966], ["Al", 0.1886, 0.6944, 0.6661], ["O", 0.8885, 0.2206, 0.8737], ["O", 0.356, 0.0088, 0.7439], ["O", 0.9487, 0.9939, 0.8576], ["Al", 0.6601, 0.1839, 0.6691], ["O", 0.1807, 0.8378, 0.6454], ["O", 0.0407, 0.3993, 0.9152], ["Ga", 0.3434, 0.2387, 0.8265], ["O", 0.0752, 0.6087, 0.6994], ["O", 0.7069, 0.0956, 0.8333], ["Al", 0.0406, 0.5619, 0.9265], ["Al", 0.6428, 0.4884, 0.8352], ["O", 0.8308, 0.3719, 0.8173], ["O", 0.8099, 0.6618, 0.6449], ["Ga", 0.3374, 0.0126, 0.6698], ["Ga", 0.1378, 0.2707, 0.6846], ["O", 0.1543, 0.8022, 0.8007], ["Ga", 0.1752, 0.0148, 0.9406], ["O", 0.7788, 0.3304, 0.696], ["O", 0.9995, 0.982, 0.9632], ["O", 0.503, 0.9991, 0.9638], ["Ga", 0.4758, 0.6507, 0.9381], ["O", 0.542, 0.2893, 0.834], ["O", 0.6783, 0.8395, 0.9632], ["O", 0.242, 0.6892, 0.7468], ["O", 0.7682, 0.6776, 0.846], ["O", 0.278, 0.2336, 0.8635], ["Ga", 0.9048, 0.2547, 0.8318], ["Ga", 0.5189, 0.0323, 0.7635], ["Ga", 0.1143, 0.9466, 0.7801], ["O", 0.3372, 0.6782, 0.9639], ["O", 0.6622, 0.0344, 0.6927], ["O", 0.8066, 0.977, 0.9179], ["O", 0.0142, 0.5325, 0.964], ["Ga", 0.3093, 0.1585, 0.728], ["Al", 0.2938, 0.926, 0.8258], ["O", 0.6916, 0.5015, 0.7964], ["Ga", 0.649, 0.373, 0.7166], ["O", 0.6658, 0.2292, 0.7728]]}, "structure_after_r2scan": {"lattice_angstrom": [[9.228, 5.328, 0.0], [-9.228, 5.328, 0.0], [0.0, 0.0, 44.986]], "sites_fractional": [["Si", 0.0004, 0.5017, 0.6085], ["Si", 0.1643, 0.8303, 0.6085], ["Si", 0.0012, 0.997, 0.6103], ["Si", 0.1623, 0.3299, 0.6107], ["Si", 0.333, 0.6662, 0.6093], ["Si", 0.3308, 0.1642, 0.6079], ["Si", 0.4958, 0.4961, 0.6087], ["Si", 0.6637, 0.8299, 0.6101], ["Si", 0.5, 0.9993, 0.6084], ["Si", 0.6587, 0.3297, 0.6092], ["Si", 0.8263, 0.6643, 0.6095], ["Si", 0.8326, 0.1765, 0.6116], ["C", 0.1665, 0.6662, 0.5948], ["C", 0.3317, 0.9974, 0.5952], ["C", 0.1644, 0.1654, 0.5956], ["C", 0.3294, 0.4978, 0.5962], ["C", 0.4993, 0.8328, 0.5955], ["C", 0.496, 0.3314, 0.5942], ["C", 0.662, 0.6649, 0.5948], ["C", 0.8327, 0.0029, 0.5986], ["C", 0.6648, 0.166, 0.5953], ["C", 0.8301, 0.4975, 0.5963], ["C", 0.9972, 0.8298, 0.5955], ["C", 0.9992, 0.3342, 0.5957], ["Si", 0.1666, 0.6664, 0.553], ["Si", 0.3331, 0.9994, 0.553], ["Si", 0.1662, 0.1668, 0.5535], ["Si", 0.3323, 0.4994, 0.5537], ["Si", 0.5, 0.8331, 0.5533], ["Si", 0.4993, 0.3331, 0.5528], ["Si", 0.6657, 0.6663, 0.5532], ["Si", 0.8333, 0.001, 0.5545], ["Si", 0.6667, 0.1665, 0.5533], ["Si", 0.8325, 0.4993, 0.5537], ["Si", 0.9994, 0.8326, 0.5534], ["Si", 0.9997, 0.333, 0.5536], ["C", 0.1667, 0.5, 0.5393], ["C", 0.3333, 0.8333, 0.5393], ["C", 0.1667, 1.0, 0.5393], ["C", 0.3333, 0.3333, 0.5393], ["C", 0.5, 0.6667, 0.5393], ["C", 0.5, 0.1667, 0.5393], ["C", 0.6667, 0.5, 0.5393], ["C", 0.8333, 0.8333, 0.5393], ["C", 0.6667, 1.0, 0.5393], ["C", 0.8333, 0.3333, 0.5393], ["C", 0.0, 0.6667, 0.5393], ["C", 0.0, 0.1667, 0.5393], ["Si", 0.1667, 0.5, 0.4972], ["Si", 0.3333, 0.8333, 0.4972], ["Si", 0.1667, 1.0, 0.4972], ["Si", 0.3333, 0.3333, 0.4972], ["Si", 0.5, 0.6667, 0.4972], ["Si", 0.5, 0.1667, 0.4972], ["Si", 0.6667, 0.5, 0.4972], ["Si", 0.8333, 0.8333, 0.4972], ["Si", 0.6667, 1.0, 0.4972], ["Si", 0.8333, 0.3333, 0.4972], ["Si", 0.0, 0.6667, 0.4972], ["Si", 0.0, 0.1667, 0.4972], ["C", 0.1667, 0.6667, 0.4832], ["C", 0.3333, 0.0, 0.4832], ["C", 0.1667, 0.1667, 0.4832], ["C", 0.3333, 0.5, 0.4832], ["C", 0.5, 0.8333, 0.4832], ["C", 0.5, 0.3333, 0.4832], ["C", 0.6667, 0.6667, 0.4832], ["C", 0.8333, 0.0, 0.4832], ["C", 0.6667, 0.1667, 0.4832], ["C", 0.8333, 0.5, 0.4832], ["C", 0.0, 0.8333, 0.4832], ["C", 0.0, 0.3333, 0.4832], ["Si", 0.1667, 0.6667, 0.4413], ["Si", 0.3333, 0.0, 0.4413], ["Si", 0.1667, 0.1667, 0.4413], ["Si", 0.3333, 0.5, 0.4413], ["Si", 0.5, 0.8333, 0.4413], ["Si", 0.5, 0.3333, 0.4413], ["Si", 0.6667, 0.6667, 0.4413], ["Si", 0.8333, 0.0, 0.4413], ["Si", 0.6667, 0.1667, 0.4413], ["Si", 0.8333, 0.5, 0.4413], ["Si", 0.0, 0.8333, 0.4413], ["Si", 0.0, 0.3333, 0.4413], ["C", 1.0, 0.5, 0.4274], ["C", 0.1667, 0.8333, 0.4274], ["C", 0.0, 0.0, 0.4274], ["C", 0.1667, 0.3333, 0.4274], ["C", 0.3333, 0.6667, 0.4274], ["C", 0.3333, 0.1667, 0.4274], ["C", 0.5, 0.5, 0.4274], ["C", 0.6667, 0.8333, 0.4274], ["C", 0.5, 1.0, 0.4274], ["C", 0.6667, 0.3333, 0.4274], ["C", 0.8333, 0.6667, 0.4274], ["C", 0.8333, 0.1667, 0.4274], ["Si", 1.0, 0.5, 0.3853], ["Si", 0.1667, 0.8333, 0.3853], ["Si", 0.0, 0.0, 0.3853], ["Si", 0.1667, 0.3333, 0.3853], ["Si", 0.3333, 0.6667, 0.3853], ["Si", 0.3333, 0.1667, 0.3853], ["Si", 0.5, 0.5, 0.3853], ["Si", 0.6667, 0.8333, 0.3853], ["Si", 0.5, 1.0, 0.3853], ["Si", 0.6667, 0.3333, 0.3853], ["Si", 0.8333, 0.6667, 0.3853], ["Si", 0.8333, 0.1667, 0.3853], ["C", 0.1667, 0.6667, 0.3713], ["C", 0.3333, 0.0, 0.3713], ["C", 0.1667, 0.1667, 0.3713], ["C", 0.3333, 0.5, 0.3713], ["C", 0.5, 0.8333, 0.3713], ["C", 0.5, 0.3333, 0.3713], ["C", 0.6667, 0.6667, 0.3713], ["C", 0.8333, 0.0, 0.3713], ["C", 0.6667, 0.1667, 0.3713], ["C", 0.8333, 0.5, 0.3713], ["C", 0.0, 0.8333, 0.3713], ["C", 0.0, 0.3333, 0.3713], ["H", 0.1667, 0.6667, 0.3475], ["H", 0.3333, 0.0, 0.3475], ["H", 0.1667, 0.1667, 0.3475], ["H", 0.3333, 0.5, 0.3475], ["H", 0.5, 0.8333, 0.3475], ["H", 0.5, 0.3333, 0.3475], ["H", 0.6667, 0.6667, 0.3475], ["H", 0.8333, 0.0, 0.3475], ["H", 0.6667, 0.1667, 0.3475], ["H", 0.8333, 0.5, 0.3475], ["H", 0.0, 0.8333, 0.3475], ["H", 0.0, 0.3333, 0.3475], ["Si", 0.0036, 0.5043, 0.9993], ["Si", 0.1718, 0.8353, 0.0004], ["Si", 0.0008, 0.9981, 0.0001], ["Si", 0.1677, 0.3332, 1.0], ["Si", 0.3338, 0.6667, 0.0011], ["Si", 0.3375, 0.1666, 0.9994], ["Si", 0.503, 0.5051, 0.9988], ["Si", 0.6715, 0.8345, 0.0004], ["Si", 0.5029, 0.0015, 0.0014], ["Si", 0.6666, 0.3337, 0.999], ["Si", 0.8345, 0.6675, 0.9982], ["Si", 0.8324, 0.1644, 0.9987], ["C", 0.1693, 0.6687, 0.0145], ["C", 0.3366, 0.0016, 0.0147], ["C", 0.1689, 0.1653, 0.0131], ["C", 0.3353, 0.5009, 0.0137], ["C", 0.5032, 0.8341, 0.014], ["C", 0.5011, 0.3361, 0.0127], ["C", 0.6698, 0.6679, 0.0137], ["C", 0.8364, 0.0008, 0.0141], ["C", 0.6681, 0.169, 0.0137], ["C", 0.8334, 0.5006, 0.0125], ["C", 0.0019, 0.8316, 0.0133], ["C", 0.9997, 0.3337, 0.0127], ["Si", 0.167, 0.667, 0.0561], ["Si", 0.3339, 0.0003, 0.0562], ["Si", 0.167, 0.166, 0.0555], ["Si", 0.3339, 0.5002, 0.0558], ["Si", 0.5007, 0.8334, 0.056], ["Si", 0.4999, 0.3339, 0.0554], ["Si", 0.6674, 0.6668, 0.0557], ["Si", 0.834, 0.0002, 0.0558], ["Si", 0.667, 0.1675, 0.0557], ["Si", 0.8329, 0.5, 0.0552], ["Si", 0.9999, 0.8323, 0.0556], ["Si", 0.9994, 0.3331, 0.0552], ["C", 0.1667, 0.5, 0.0698], ["C", 0.3333, 0.8333, 0.0698], ["C", 0.1667, 1.0, 0.0698], ["C", 0.3333, 0.3333, 0.0698], ["C", 0.5, 0.6667, 0.0698], ["C", 0.5, 0.1667, 0.0698], ["C", 0.6667, 0.5, 0.0698], ["C", 0.8333, 0.8333, 0.0698], ["C", 0.6667, 1.0, 0.0698], ["C", 0.8333, 0.3333, 0.0698], ["C", 0.0, 0.6667, 0.0698], ["C", 0.0, 0.1667, 0.0698], ["Si", 0.1667, 0.5, 0.1119], ["Si", 0.3333, 0.8333, 0.1119], ["Si", 0.1667, 1.0, 0.1119], ["Si", 0.3333, 0.3333, 0.1119], ["Si", 0.5, 0.6667, 0.1119], ["Si", 0.5, 0.1667, 0.1119], ["Si", 0.6667, 0.5, 0.1119], ["Si", 0.8333, 0.8333, 0.1119], ["Si", 0.6667, 1.0, 0.1119], ["Si", 0.8333, 0.3333, 0.1119], ["Si", 0.0, 0.6667, 0.1119], ["Si", 0.0, 0.1667, 0.1119], ["C", 0.1667, 0.6667, 0.126], ["C", 0.3333, 0.0, 0.126], ["C", 0.1667, 0.1667, 0.126], ["C", 0.3333, 0.5, 0.126], ["C", 0.5, 0.8333, 0.126], ["C", 0.5, 0.3333, 0.126], ["C", 0.6667, 0.6667, 0.126], ["C", 0.8333, 0.0, 0.126], ["C", 0.6667, 0.1667, 0.126], ["C", 0.8333, 0.5, 0.126], ["C", 0.0, 0.8333, 0.126], ["C", 0.0, 0.3333, 0.126], ["Si", 0.1667, 0.6667, 0.1679], ["Si", 0.3333, 0.0, 0.1679], ["Si", 0.1667, 0.1667, 0.1679], ["Si", 0.3333, 0.5, 0.1679], ["Si", 0.5, 0.8333, 0.1679], ["Si", 0.5, 0.3333, 0.1679], ["Si", 0.6667, 0.6667, 0.1679], ["Si", 0.8333, 0.0, 0.1679], ["Si", 0.6667, 0.1667, 0.1679], ["Si", 0.8333, 0.5, 0.1679], ["Si", 0.0, 0.8333, 0.1679], ["Si", 0.0, 0.3333, 0.1679], ["C", 1.0, 0.5, 0.1818], ["C", 0.1667, 0.8333, 0.1818], ["C", 0.0, 0.0, 0.1818], ["C", 0.1667, 0.3333, 0.1818], ["C", 0.3333, 0.6667, 0.1818], ["C", 0.3333, 0.1667, 0.1818], ["C", 0.5, 0.5, 0.1818], ["C", 0.6667, 0.8333, 0.1818], ["C", 0.5, 1.0, 0.1818], ["C", 0.6667, 0.3333, 0.1818], ["C", 0.8333, 0.6667, 0.1818], ["C", 0.8333, 0.1667, 0.1818], ["Si", 1.0, 0.5, 0.2239], ["Si", 0.1667, 0.8333, 0.2239], ["Si", 0.0, 0.0, 0.2239], ["Si", 0.1667, 0.3333, 0.2239], ["Si", 0.3333, 0.6667, 0.2239], ["Si", 0.3333, 0.1667, 0.2239], ["Si", 0.5, 0.5, 0.2239], ["Si", 0.6667, 0.8333, 0.2239], ["Si", 0.5, 1.0, 0.2239], ["Si", 0.6667, 0.3333, 0.2239], ["Si", 0.8333, 0.6667, 0.2239], ["Si", 0.8333, 0.1667, 0.2239], ["C", 0.1667, 0.6667, 0.2379], ["C", 0.3333, 0.0, 0.2379], ["C", 0.1667, 0.1667, 0.2379], ["C", 0.3333, 0.5, 0.2379], ["C", 0.5, 0.8333, 0.2379], ["C", 0.5, 0.3333, 0.2379], ["C", 0.6667, 0.6667, 0.2379], ["C", 0.8333, 0.0, 0.2379], ["C", 0.6667, 0.1667, 0.2379], ["C", 0.8333, 0.5, 0.2379], ["C", 0.0, 0.8333, 0.2379], ["C", 0.0, 0.3333, 0.2379], ["H", 0.1667, 0.6667, 0.2617], ["H", 0.3333, 0.0, 0.2617], ["H", 0.1667, 0.1667, 0.2617], ["H", 0.3333, 0.5, 0.2617], ["H", 0.5, 0.8333, 0.2617], ["H", 0.5, 0.3333, 0.2617], ["H", 0.6667, 0.6667, 0.2617], ["H", 0.8333, 0.0, 0.2617], ["H", 0.6667, 0.1667, 0.2617], ["H", 0.8333, 0.5, 0.2617], ["H", 0.0, 0.8333, 0.2617], ["H", 0.0, 0.3333, 0.2617], ["Ga", 0.995, 0.9058, 0.6812], ["O", 0.1809, 0.9573, 0.6979], ["Ga", 0.8384, 0.8529, 0.8279], ["O", 0.1604, 0.3858, 0.7528], ["Ga", 0.5305, 0.4424, 0.7708], ["O", 0.4699, 0.9839, 0.8046], ["O", 0.6794, 0.8596, 0.8085], ["O", 0.3573, 0.4801, 0.9115], ["O", 0.8518, 0.4788, 0.9133], ["O", 0.5286, 0.3287, 0.9139], ["O", 0.1983, 0.1812, 0.9138], ["O", 0.6463, 0.8115, 0.6466], ["Al", 0.5683, 0.9008, 0.8343], ["O", 0.4982, 0.8273, 0.9233], ["O", 0.0008, 0.2992, 0.7022], ["Ga", 0.8381, 0.2928, 0.9082], ["Ga", 0.5513, 0.7262, 0.7362], ["Al", 0.8536, 0.8428, 0.9363], ["O", 0.4878, 0.1686, 0.6895], ["Al", 0.6699, 0.9916, 0.9407], ["O", 0.1621, 0.1123, 0.7566], ["O", 0.0494, 0.8018, 0.7473], ["O", 0.8667, 0.0884, 0.753], ["O", 0.2036, 0.9291, 0.8614], ["O", 0.9792, 0.0561, 0.6984], ["Al", 0.3432, 0.835, 0.943], ["O", 0.0227, 0.5195, 0.6455], ["Al", 0.6521, 0.6756, 0.8759], ["O", 0.7369, 0.7702, 0.7498], ["O", 0.6517, 0.3294, 0.9619], ["O", 0.9315, 0.9161, 0.7919], ["O", 0.2613, 0.0566, 0.8085], ["Ga", 0.6953, 0.4977, 0.9345], ["Al", 0.0938, 0.492, 0.7338], ["O", 0.1948, 0.8507, 0.9638], ["O", 0.2494, 0.5959, 0.8048], ["Ga", 0.2975, 0.8642, 0.8865], ["O", 0.3311, 0.828, 0.69], ["O", 0.8087, 0.1397, 0.9634], ["O", 0.595, 0.4658, 0.6917], ["Ga", 0.6632, 0.6429, 0.6713], ["O", 0.4936, 0.4806, 0.6451], ["O", 0.3956, 0.8611, 0.8518], ["O", 0.338, 0.1585, 0.6446], ["Al", 0.7642, 0.9168, 0.7727], ["O", 0.5286, 0.4918, 0.8649], ["O", 0.9858, 0.494, 0.7665], ["Ga", 0.2951, 0.4843, 0.7841], ["O", 0.4888, 0.3002, 0.7433], ["O", 0.649, 0.8383, 0.8646], ["O", 0.8271, 0.2196, 0.6478], ["Ga", 0.8143, 0.0162, 0.8794], ["O", 0.1754, 0.3327, 0.9648], ["Al", 0.1474, 0.6465, 0.7833], ["O", 0.2008, 0.7135, 0.9138], ["O", 0.8274, 0.6726, 0.9606], ["Ga", 0.843, 0.1019, 0.7117], ["O", 0.3339, 0.6792, 0.6461], ["Ga", 0.5221, 0.844, 0.673], ["Ga", 0.857, 0.7041, 0.7363], ["Al", 0.399, 0.3522, 0.8925], ["O", 0.6591, 0.1416, 0.9179], ["O", 0.3774, 0.3784, 0.7999], ["O", 0.7685, 0.506, 0.7448], ["O", 0.0309, 0.2337, 0.8081], ["Ga", 0.1722, 0.3376, 0.9259], ["O", 0.5163, 0.5252, 0.9621], ["Ga", 0.6251, 0.1907, 0.8157], ["O", 0.7016, 0.6744, 0.9132], ["O", 0.3579, 0.9983, 0.9184], ["O", 0.6289, 0.3072, 0.645], ["O", 0.5062, 0.0029, 0.6465], ["Al", 0.8008, 0.4181, 0.7793], ["O", 0.0238, 0.9975, 0.6459], ["Al", 0.5138, 0.1729, 0.9362], ["Ga", 0.0527, 0.198, 0.7691], ["Ga", 0.2226, 0.8302, 0.7256], ["O", 0.3461, 0.1518, 0.9624], ["O", 0.2992, 0.2627, 0.6953], ["O", 0.0273, 0.8981, 0.9128], ["Ga", 0.1219, 0.0347, 0.8801], ["O", 0.5416, 0.708, 0.6963], ["O", 0.1478, 0.3243, 0.6469], ["Al", 0.4654, 0.3194, 0.668], ["O", 0.5882, 0.9, 0.7544], ["Al", 0.9419, 0.3906, 0.6759], ["O", 0.4609, 0.5649, 0.7594], ["O", 0.8442, 0.7438, 0.6971], ["Al", 0.1863, 0.676, 0.666], ["O", 0.8899, 0.2157, 0.8737], ["O", 0.3542, 0.0033, 0.7446], ["O", 0.9486, 0.987, 0.8577], ["Al", 0.6503, 0.1752, 0.6697], ["O", 0.1784, 0.8261, 0.6458], ["O", 0.0402, 0.3944, 0.9156], ["Ga", 0.3394, 0.2313, 0.8263], ["O", 0.0803, 0.5602, 0.6974], ["O", 0.7012, 0.0894, 0.8347], ["Al", 0.0399, 0.5571, 0.9268], ["Al", 0.6398, 0.4811, 0.8354], ["O", 0.8254, 0.3632, 0.8176], ["O", 0.8114, 0.6664, 0.645], ["Ga", 0.3301, 0.9993, 0.6691], ["Ga", 0.1236, 0.2311, 0.682], ["O", 0.1504, 0.7933, 0.8012], ["Ga", 0.1746, 0.0106, 0.9413], ["O", 0.7726, 0.3246, 0.6952], ["O", 0.9996, 0.9797, 0.9634], ["O", 0.5031, 0.9981, 0.9639], ["Ga", 0.4725, 0.6468, 0.9385], ["O", 0.538, 0.2822, 0.8343], ["O", 0.6788, 0.8379, 0.9634], ["O", 0.2296, 0.6788, 0.7464], ["O", 0.7653, 0.6712, 0.8455], ["O", 0.2773, 0.227, 0.8635], ["Ga", 0.9002, 0.2464, 0.8318], ["Ga", 0.5172, 0.0235, 0.7638], ["Ga", 0.1129, 0.94, 0.7802], ["O", 0.3366, 0.6763, 0.9642], ["O", 0.6669, 0.0321, 0.6923], ["O", 0.8072, 0.9734, 0.9181], ["O", 0.0142, 0.5296, 0.9642], ["Ga", 0.3089, 0.1529, 0.728], ["Al", 0.2909, 0.9177, 0.8261], ["O", 0.6849, 0.4915, 0.7965], ["Ga", 0.6502, 0.3693, 0.7166], ["O", 0.6625, 0.2193, 0.7732]]}, "definitions": "The barrier for holes is the channel's valence edge less the insulator's, and that for electrons is the insulator's conduction edge less the channel's. By our own rule, the glass's valence edge passes over one filled level for every 20 anions, which in oxides usually puts it 0.2 to 0.7 eV under the highest, and with nitrogen can put it further. Its conduction edge passes over up to as many empty levels that are spread over fewer than ten atoms.", "run_times": ["r²SCAN and HSE06 on the channel's crystal (8 atoms): 8 s on 16 vCPUs (Intel Xeon).", "melt, quench and vibrations of the glass with PET-MAD, 6 runs (125 atoms): 1,431 to 3,516 s each on 4 vCPUs (AMD EPYC, Intel Xeon).", "r²SCAN relaxation of the glass in the DFT code, 6 runs (125 atoms): 185 to 654 s each on 16 vCPUs (AMD EPYC, Intel Xeon).", "levels of the glass in the DFT code, once with HSE06 and twice with dielectric-dependent PBE0, 6 runs (125 atoms): 289 to 630 s each on 16 vCPUs (AMD EPYC, Intel Xeon).", "melt and quench of the insulator on the channel with PET-MAD, 10 runs (295 atoms): 761 to 2,225 s each on 16 vCPUs (AMD EPYC, Intel Xeon).", "r²SCAN relaxation of the stack in the DFT code, 10 runs (391 atoms): 231 to 528 s each on 16 vCPUs (Intel Xeon)."]}